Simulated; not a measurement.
{"formula": "MnSn4Te5", "space_group": "I4", "property": "a calculation that gave no result", "of": {"calculation": "the electrons' response", "settings": {"functional": "hse06"}}, "method": {"name": "the electrons' response in HSE06, for the crystal as relaxed in r²SCAN+rVV10", "program": "dft"}, "notes": ["The remaining notes are on the crystal's structure and ground state.", "r²SCAN+rVV10 can choose the wrong magnetic order, or give one to a crystal that really has none."], "caution": "The crystal's structure or ground state is in some doubt; see the notes after the results.", "structure": {"cell": {"a": 9.836, "c": 6.28}, "sites": [["Mn", "2a", 0, 0, 0], ["Sn", "8c", 0.0987, 0.299, 0.5208], ["Te", "2a", 0, 0, 0.5327], ["Te", "8c", 0.0948, 0.2834, 0.0279]], "relaxed_in": "r²SCAN+rVV10", "starting_structure": "a calculated one from the Alexandria database"}, "ground_state": {"method": "r²SCAN+rVV10", "program": "dft", "energy_above_hull_meV_per_atom": 30, "magnetic_order": "antiferromagnetic"}, "notes_on_the_results": {"notes": ["It was stopped before it finished.", "The remaining notes are on the crystal's structure and ground state.", "The ground state's band edges weren't searched for again with spin–orbit coupling, so its gap with that may be too wide.", "Calculated moments can open a gap as narrow as this crystal's in one that is really a metal, as r²SCAN's do in TaSe₂, though a real gap may also be wider."]}, "run_times": {"this_calculation": ["HSE06 single point (20 atoms, 18 k-points, spin-polarised): 67 s on 16 vCPUs (AMD EPYC).", "HSE06 DFPT permittivity and Born charges with their ground state, unfinished (20 atoms, 18 k-points, spin-polarised): 10 h on 32 vCPUs (Intel Xeon).", "Together these used 320 vCPU-hours."]}}